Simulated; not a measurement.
{"material": "Pd(111) on ZnO(10−10) (wurtzite structure)", "family": "metal films on oxides and halides", "design": {"metal": "Pd(111)", "substrate": "ZnO(10-10)"}, "interface": "Pd(111) on ZnO(10−10) (wurtzite structure)", "metal_structure": "fcc", "model": "A clean film on a clean face, at 0 K. It is strained to a common cell with at least six of its atoms to a layer, and never to a smaller one or a multiple of that, even where the two lattices match, so it usually meets the face at many different sites. The work of adhesion is the work to part them, or twice the metal's surface energy if that is less. The contact angle follows from it by the Young–Dupré equation.", "method": "r²SCAN+rVV10 with PAW at 450 eV, in the DFT code. The learned potential PET-MAD searched for the face's reconstruction and the film's placing, and DFT relaxed the lowest that it found, with the ceramic's lower half held and the film's outer layers rigid. There is no dipole correction. Each material's crystal and surface energy, and an insulator's band edges, were calculated once beforehand, and aren't among this design's timed runs.", "check_against_measurements": {"summary": "The work of adhesion was compared with published wetting, mostly read at second hand (Harding 1970, Ogino 1973, Li 1992, Gladkikh 2015, and others). Nearly all is of liquid drops, whose works were divided by 0.78, the median ratio of the liquids' measured tensions to the calculated surface energies. On 46 pairs, changes were 0.73 J/m² off, against 0.84 for predicting none, but changes of substrate alone were no better than predicting none, and Fe, Co and Ni on silica came out about 1 J/m² too low. So the least change is supported only for a change of metal. A single contact angle, fitted to all pairs, does better, at 0.60. Pairs that reacted in the laboratory were left out, though some are allowed here, such as Ti on MgO. The angle was not scored, and the height and the barrier are unchecked. Three pairs that were found later, on Y₂O₃ and BaTiO₃, were missed by 0.4 to 0.6 J/m², and leave those figures nearly as they are. Only 16 of the listed crystals were compared, so the rest are unchecked, as are films of Sb, Bi and compounds.", "properties": {"work of adhesion": {"bar": "missed, with an error in a change of 0.73 J/m² where at most 0.45 was allowed, and 73% of signs right where 80% were needed", "least_change_taken_as_resolved": "0.8 J/m²"}}, "failed": {"a work of adhesion's change between two substrates": "an error in a change of 0.68 J/m², against a bar of 0.45 and 0.60 for predicting no change"}}, "warnings": ["A barrier below about 1 eV may be no barrier at all, since r²SCAN's Fermi level stops near its own conduction edge, which lies up to 0.8 eV below HSE06's."], "work_of_adhesion_J_per_m2": 1.71, "work_to_part_J_per_m2": 1.71, "work_to_part_before_sides_relax_J_per_m2": 2.13, "work_to_part_by_PET_MAD_J_per_m2": 1.29, "contact_angle_degrees": 95, "metal_surface_energy_J_per_m2": 1.89, "ceramic_surface_energy_mean_of_both_faces_J_per_m2": 1.3, "first_layer_above_highest_ceramic_atom_angstrom": 2.1, "first_layer_to_nearest_ceramic_atom": {"Pd–Zn": {"least_angstrom": 2.45, "mean_angstrom": 2.74}, "Pd–O": {"least_angstrom": 2.15, "mean_angstrom": 2.74}}, "area_angstrom2": 100.5, "film_principal_strains": [0.0201, 0.0019], "angle_as_laid_between_film_shortest_in_plane_bond_and_face_shortest_repeat_degrees": 21.9, "k_mesh": [3, 2, 1], "electron_barrier_with_HSE06_edges_eV": 0.65, "ceramic_HSE06_gap_on_its_mesh_eV": 2.56, "barrier_range_over_the_middle_atoms_eV": 0.43, "barrier_definition": "The bulk's HSE06 conduction edge, lined up on the electrostatic potential at the slab's middle atoms, less the slab's r²SCAN+rVV10 Fermi level. The range is the span of those atoms' line-ups. That span is between single sites of a thin, relaxed slab, and isn't the mean's error. In 101 test designs the innermost atoms alone moved the mean by at most about 0.25 eV.", "bulk_HSE06_and_r2SCAN_edges_seconds_on_16_CPUs": 14, "structure_relaxed_by_PET_MAD": {"cell_angstrom": [[6.45, 5.195, 0.0], [-6.45, 10.391, 0.0], [0.0, 0.0, 26.379]], "elements": ["Zn", "Zn", "Zn", "Zn", "Zn", "Zn", "O", "O", "O", "O", "O", "O", "Zn", "Zn", "Zn", "Zn", "Zn", "Zn", "O", "O", "O", "O", "O", "O", "Zn", "Zn", "Zn", "Zn", "Zn", "Zn", "O", "O", "O", "O", "O", "O", "Zn", "Zn", "Zn", "Zn", "Zn", "Zn", "O", "O", "O", "O", "O", "O", "Zn", "Zn", "Zn", "Zn", "Zn", "Zn", "O", "O", "O", "O", "O", "O", "Zn", "Zn", "Zn", "Zn", "Zn", "Zn", "O", "O", "O", "O", "O", "O", "Pd", "Pd", "Pd", "Pd", "Pd", "Pd", "Pd", "Pd", "Pd", "Pd", "Pd", "Pd", "Pd", "Pd", "Pd", "Pd", "Pd", "Pd", "Pd", "Pd", "Pd", "Pd", "Pd", "Pd", "Pd", "Pd", "Pd", "Pd", "Pd", "Pd", "Pd", "Pd", "Pd", "Pd", "Pd", "Pd", "Pd", "Pd", "Pd", "Pd", "Pd", "Pd", "Pd", "Pd", "Pd", "Pd", "Pd", "Pd", "Pd", "Pd", "Pd", "Pd", "Pd", "Pd", "Pd", "Pd", "Pd", "Pd", "Pd", "Pd"], "positions_angstrom": [[-0.003, 5.362, 5.77], [-0.003, 10.558, 5.77], [-3.228, 10.558, 5.77], [3.222, 5.362, 5.77], [-3.228, 5.362, 5.77], [-0.003, 0.166, 5.77], [0.0, 7.181, 5.5], [0.0, 12.377, 5.5], [-3.225, 12.377, 5.5], [3.226, 7.181, 5.5], [-3.225, 7.181, 5.5], [0.0, 1.986, 5.5], [-1.612, 7.779, 6.318], [-1.612, 12.974, 6.318], [1.614, 2.583, 6.318], [1.614, 7.779, 6.318], [1.614, 12.974, 6.318], [4.839, 7.779, 6.318], [-1.615, 9.746, 6.381], [4.835, 4.55, 6.381], [1.61, 4.55, 6.381], [1.61, 9.746, 6.381], [-4.84, 9.746, 6.381], [-1.615, 4.55, 6.381], [-1.613, 5.197, 8.28], [-1.613, 10.393, 8.28], [-4.838, 10.393, 8.28], [1.612, 5.197, 8.28], [1.612, 10.393, 8.28], [4.838, 5.197, 8.28], [-1.613, 7.169, 8.28], [-1.613, 12.364, 8.28], [1.612, 1.973, 8.28], [1.612, 7.169, 8.28], [1.612, 12.364, 8.28], [4.838, 7.169, 8.28], [-0.001, 7.807, 9.164], [-0.0, 12.981, 9.185], [3.224, 2.588, 9.176], [3.22, 7.792, 9.165], [-3.224, 7.807, 9.174], [0.005, 2.597, 9.158], [0.005, 9.781, 9.217], [0.0, 14.964, 9.208], [3.224, 4.568, 9.215], [3.224, 9.767, 9.194], [-3.222, 9.786, 9.243], [-0.007, 4.568, 9.187], [-0.052, 5.179, 11.073], [0.054, 10.365, 11.134], [-3.188, 10.354, 11.18], [3.184, 5.178, 11.12], [3.17, 10.381, 11.085], [0.02, 15.603, 11.094], [-0.019, 7.138, 11.023], [-0.021, 12.34, 11.066], [-3.238, 12.331, 11.057], [3.23, 7.14, 11.034], [-3.218, 7.157, 11.049], [0.016, 1.983, 11.044], [-1.594, 7.744, 11.998], [-1.658, 13.017, 11.944], [1.628, 2.607, 11.998], [1.594, 7.63, 11.995], [-4.836, 7.746, 11.964], [-1.61, 2.633, 11.871], [-1.545, 9.725, 12.037], [4.843, 4.602, 11.981], [1.544, 4.556, 11.966], [1.646, 9.615, 11.988], [-4.854, 9.701, 11.98], [-1.668, 4.604, 11.999], [-4.842, 22.087, 14.183], [-5.239, 24.931, 14.098], [-1.406, 15.498, 14.052], [-1.83, 18.278, 14.314], [-2.16, 21.014, 14.011], [-2.734, 23.786, 14.24], [-3.118, 26.647, 14.187], [0.734, 17.254, 14.201], [0.441, 20.02, 14.122], [-0.084, 22.792, 14.146], [-7.086, 20.36, 14.098], [-7.362, 23.114, 14.281], [2.96, 18.956, 14.213], [-3.94, 16.594, 14.125], [-4.426, 19.427, 14.115], [-5.436, 20.585, 16.392], [-5.76, 23.378, 16.414], [-1.93, 14.007, 16.437], [-2.355, 16.744, 16.412], [-2.833, 19.566, 16.415], [-3.203, 22.261, 16.383], [-3.662, 25.092, 16.43], [0.194, 15.719, 16.385], [-0.203, 18.531, 16.436], [-0.64, 21.263, 16.377], [-1.076, 24.029, 16.419], [-7.965, 21.613, 16.44], [2.358, 17.467, 16.432], [1.938, 20.259, 16.42], [-4.929, 17.833, 16.373], [-5.928, 19.077, 18.632], [-6.358, 21.848, 18.632], [-2.488, 12.496, 18.632], [-2.918, 15.267, 18.632], [-3.348, 18.038, 18.632], [-3.778, 20.808, 18.632], [-4.208, 23.579, 18.632], [-0.338, 14.228, 18.632], [-0.768, 16.998, 18.632], [-1.198, 19.769, 18.632], [-1.628, 22.54, 18.632], [-2.058, 25.311, 18.632], [1.812, 15.959, 18.632], [1.382, 18.73, 18.632], [0.952, 21.501, 18.632], [-4.781, 22.078, 20.879], [-5.211, 24.849, 20.879], [-1.341, 15.498, 20.879], [-1.771, 18.268, 20.879], [-2.201, 21.039, 20.879], [-2.631, 23.81, 20.879], [-3.061, 26.581, 20.879], [0.809, 17.229, 20.879], [0.379, 20.0, 20.879], [-0.051, 22.771, 20.879], [-6.932, 20.347, 20.879], [-7.362, 23.118, 20.879], [2.959, 18.961, 20.879], [-3.921, 16.537, 20.879], [-4.351, 19.308, 20.879]]}, "structure_relaxed_by_DFT": {"cell_angstrom": [[6.45, 5.195, 0.0], [-6.45, 10.391, 0.0], [0.0, 0.0, 26.379]], "elements": ["Zn", "Zn", "Zn", "Zn", "Zn", "Zn", "O", "O", "O", "O", "O", "O", "Zn", "Zn", "Zn", "Zn", "Zn", "Zn", "O", "O", "O", "O", "O", "O", "Zn", "Zn", "Zn", "Zn", "Zn", "Zn", "O", "O", "O", "O", "O", "O", "Zn", "Zn", "Zn", "Zn", "Zn", "Zn", "O", "O", "O", "O", "O", "O", "Zn", "Zn", "Zn", "Zn", "Zn", "Zn", "O", "O", "O", "O", "O", "O", "Zn", "Zn", "Zn", "Zn", "Zn", "Zn", "O", "O", "O", "O", "O", "O", "Pd", "Pd", "Pd", "Pd", "Pd", "Pd", "Pd", "Pd", "Pd", "Pd", "Pd", "Pd", "Pd", "Pd", "Pd", "Pd", "Pd", "Pd", "Pd", "Pd", "Pd", "Pd", "Pd", "Pd", "Pd", "Pd", "Pd", "Pd", "Pd", "Pd", "Pd", "Pd", "Pd", "Pd", "Pd", "Pd", "Pd", "Pd", "Pd", "Pd", "Pd", "Pd", "Pd", "Pd", "Pd", "Pd", "Pd", "Pd", "Pd", "Pd", "Pd", "Pd", "Pd", "Pd", "Pd", "Pd", "Pd", "Pd", "Pd", "Pd"], "positions_angstrom": [[-0.003, 5.362, 5.77], [-0.003, 10.558, 5.77], [-3.228, 10.558, 5.77], [3.222, 5.362, 5.77], [-3.228, 5.362, 5.77], [-0.003, 0.166, 5.77], [0.0, 7.181, 5.5], [0.0, 12.377, 5.5], [-3.225, 12.377, 5.5], [3.226, 7.181, 5.5], [-3.225, 7.181, 5.5], [0.0, 1.986, 5.5], [-1.612, 7.779, 6.318], [-1.612, 12.974, 6.318], [1.614, 2.583, 6.318], [1.614, 7.779, 6.318], [1.614, 12.974, 6.318], [4.839, 7.779, 6.318], [-1.615, 9.746, 6.381], [4.835, 4.55, 6.381], [1.61, 4.55, 6.381], [1.61, 9.746, 6.381], [-4.84, 9.746, 6.381], [-1.615, 4.55, 6.381], [-1.613, 5.197, 8.28], [-1.613, 10.393, 8.28], [-4.838, 10.393, 8.28], [1.612, 5.197, 8.28], [1.612, 10.393, 8.28], [4.838, 5.197, 8.28], [-1.613, 7.169, 8.28], [-1.613, 12.364, 8.28], [1.612, 1.973, 8.28], [1.612, 7.169, 8.28], [1.612, 12.364, 8.28], [4.838, 7.169, 8.28], [-0.001, 7.806, 9.165], [0.001, 12.975, 9.186], [3.224, 2.583, 9.177], [3.218, 7.787, 9.169], [-3.222, 7.801, 9.178], [0.005, 2.588, 9.16], [0.004, 9.775, 9.195], [-0.0, 14.955, 9.184], [3.223, 4.559, 9.194], [3.224, 9.759, 9.176], [-3.223, 9.778, 9.223], [-0.007, 4.554, 9.156], [-0.057, 5.164, 11.036], [0.049, 10.352, 11.115], [-3.184, 10.342, 11.16], [3.179, 5.163, 11.102], [3.174, 10.366, 11.071], [0.015, 15.593, 11.071], [-0.023, 7.117, 11.001], [-0.016, 12.322, 11.05], [-3.237, 12.317, 11.042], [3.219, 7.122, 11.022], [-3.216, 7.137, 11.034], [0.014, 1.968, 11.031], [-1.591, 7.69, 12.026], [-1.651, 12.989, 11.947], [1.628, 2.577, 12.006], [1.58, 7.597, 12.004], [-4.831, 7.723, 11.968], [-1.618, 2.604, 11.867], [-1.546, 9.682, 11.991], [4.837, 4.572, 11.93], [1.534, 4.527, 11.924], [1.641, 9.582, 11.946], [-4.855, 9.679, 11.932], [-1.66, 4.569, 11.964], [-4.853, 22.108, 14.182], [-5.245, 24.954, 14.053], [-1.415, 15.512, 14.004], [-1.817, 18.29, 14.304], [-2.168, 21.042, 13.974], [-2.744, 23.806, 14.22], [-3.119, 26.657, 14.139], [0.732, 17.27, 14.186], [0.446, 20.044, 14.063], [-0.078, 22.818, 14.135], [-7.078, 20.374, 14.047], [-7.37, 23.124, 14.275], [2.958, 18.969, 14.179], [-3.944, 16.624, 14.107], [-4.402, 19.457, 14.071], [-5.441, 20.578, 16.35], [-5.758, 23.386, 16.381], [-1.936, 14.014, 16.396], [-2.348, 16.739, 16.374], [-2.84, 19.573, 16.372], [-3.197, 22.261, 16.341], [-3.664, 25.102, 16.385], [0.193, 15.717, 16.34], [-0.19, 18.543, 16.398], [-0.638, 21.257, 16.332], [-1.08, 24.035, 16.376], [-7.966, 21.607, 16.398], [2.363, 17.472, 16.387], [1.941, 20.262, 16.374], [-4.927, 17.836, 16.345], [-5.92, 19.074, 18.577], [-6.35, 21.845, 18.577], [-2.48, 12.493, 18.577], [-2.91, 15.264, 18.577], [-3.34, 18.035, 18.577], [-3.77, 20.806, 18.577], [-4.2, 23.577, 18.577], [-0.33, 14.225, 18.577], [-0.76, 16.996, 18.577], [-1.19, 19.767, 18.577], [-1.62, 22.538, 18.577], [-2.05, 25.309, 18.577], [1.82, 15.957, 18.577], [1.39, 18.728, 18.577], [0.96, 21.499, 18.577], [-4.774, 22.076, 20.824], [-5.204, 24.847, 20.824], [-1.333, 15.495, 20.824], [-1.763, 18.266, 20.824], [-2.193, 21.037, 20.824], [-2.624, 23.808, 20.824], [-3.054, 26.579, 20.824], [0.817, 17.227, 20.824], [0.387, 19.998, 20.824], [-0.043, 22.769, 20.824], [-6.924, 20.344, 20.824], [-7.354, 23.115, 20.824], [2.967, 18.959, 20.824], [-3.914, 16.534, 20.824], [-4.344, 19.305, 20.824]]}, "run_times": ["search of a film's placings with PET-MAD (132 atoms): 53 s on 16 vCPUs (Intel Xeon).", "r²SCAN+rVV10 relaxation of a slab, 5 runs (60 to 132 atoms): 52 to 354 s each on 16 vCPUs (AMD EPYC, Intel Xeon).", "r²SCAN+rVV10 levels of a slab (132 atoms): 78 s on 16 vCPUs (AMD EPYC)."]}